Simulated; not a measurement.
{"case": "P in place of N at the interface of AlN on GaN(0001)", "method": "The results below are calculated by density functional theory, and not measured. Each follows the name of its functional. The learned potential PET-MAD relaxed 72 starting structures. From its lowest, r²SCAN in our DFT code (PAW, 500 eV, Gaussian smearing of 0.1 eV) relaxed 5 to 0.02 eV/Å on a shifted 4×4 k-mesh, and gave the listed sites' values on 8×8. The cell keeps the clean superlattice's size. HSE06, also in our DFT code, ran on the whole cell at r²SCAN's structures. Its value is its difference from r²SCAN on 4×4, added to r²SCAN's. Taking that on 3×3 instead moves the energies and shifts that are given by up to 0.01 eV. Band edges are the bulk crystal's in the same functional, placed in the cell by the potential at its atoms. For the lower density, only each region's lowest site, and any undistorted rival of a distorted one, were relaxed again by r²SCAN in a wider cell, with spin where they had it and values on 3×3. The meshes leave a change of under about 0.03 eV between the densities unresolved. A site has spin only where a moment is given. Nothing has spin–orbit coupling.", "check_against_measurements": "Eight partition energies, of B, P and As between Si or Ge and SiGe and of Be and Zn at junctions on GaAs and InP, were compared with values worked out from measured concentrations, after scaling to the measured alloy where that differed. r²SCAN had the preferred side right in all eight and missed them by 0.05 eV (root mean square), and HSE06 by 0.07 eV, against 0.12 eV for guessing no preference. Arsenic was tested only against Ge, and the values on Si are means over two ordered alloys, of which that with 25% Ge gave P no preference. No measurement tested the segregation energies to the interface itself, the shifts, the offsets, any interstitial, any other dopant or host, or any other sort of junction.", "numerical_checks": "In 13 cases at such junctions, r²SCAN single points in VASP came within 0.02 eV of our DFT code's for one segregation energy each and any shift, and a finer k-mesh moved those by up to 0.02 eV. A longer search found no lower site for that energy. In eight more, with Li, Na, Cu, Br, Tl, Pb, Sc and Cd, r²SCAN in VASP came within 0.03 eV.", "limits": "This is one ordered interface at 0 K, with one dopant atom in each cell. It has no steps, dislocations, vacancies, clusters or second phases, which can dominate a real sample, and nothing tests whether so much of the dopant would dissolve.", "interface": "Calculated figures here are r²SCAN's, unless another method is named. The cell is a coherent (0001) superlattice of 23 Å of GaN and 22 Å of AlN, in the wurtzite structure, at r²SCAN's lattice constant of GaN (a = 3.183 Å). The AlN is stretched by 2.4% in the plane. The two interfaces have opposite polarisation charges, and the doped one, in the cell's middle, has the AlN on the Ga-polar face. In the clean cell no carriers screen those charges, so an electron's energy changes by −0.52 eV/nm upwards through the GaN and by +0.58 through the AlN. These fields depend on the layers' thicknesses, and a dopant's carriers can screen them. The atoms and the period were relaxed in r²SCAN from the ideal lattice's sites. No intermixed or stepped interface was tried, and there are no dislocations.", "definitions": "The segregation energy is that of the cell with P on the lowest site found at the interface, less that with it on the lowest found in one side's interior, both in place of N. It is negative where the dopant prefers the interface, which reaches from about 4.4 Å under the boundary to 2.5 Å over it. The boundary is the height at which GaN, below, meets AlN. The energies in sites count from that lowest site at the interface. Every cell is neutral and has one dopant, so in an interior too the dopants form a sheet. Its carriers can pass to the other side, 1 to 2 nm away, so that reference isn't a bulk crystal's at a set Fermi level. The shift is the rise that the dopant gives to the bands of AlN against those of GaN, from the electrostatic potential at each side's deep atoms, followed along its slope to the boundary. Only one of the cell's two interfaces is doped. An offset is the edge of AlN less that of GaN. It wasn't tried in place of Ga or Al or as an interstitial, where it may lie lower.", "warnings": ["Some of these results are doubtful; see the notes after them."], "dopant_density_in_1e14_per_cm2": 2.85, "segregation_energy_eV": {"from the interior of GaN": {"r2SCAN": 0.0, "HSE06": 0.0}, "from the interior of AlN": {"r2SCAN": -1.51, "HSE06": -1.36}}, "band_offset_shift_eV": {"r2SCAN": null, "HSE06": null}, "lowest_site_at_the_interface": {"relaxed_in": "r2SCAN", "place": "the fourth atomic layer of GaN", "sort": "in place of N", "height_over_the_boundary_A": -4.3, "neighbours": "4 Ga at 2.15 to 2.22 Å", "replaces_atom": 57}, "partition_energy_eV": {"inside AlN less inside GaN": {"r2SCAN": 1.51, "HSE06": 1.36}}, "band_offsets_eV": {"r2SCAN": {"clean": {"valence": -0.5, "conduction": 1.51}}, "HSE06": {"clean": {"valence": -0.48, "conduction": 1.39}}}, "at_a_lower_density_in_r2SCAN": {"dopant_density_in_1e14_per_cm2": 0.71, "segregation_energy_eV": {"from the interior of GaN": 0.0, "from the interior of AlN": -1.39}, "band_offset_shift_eV": -0.05, "neighbours_at_the_interface": "4 Ga at 2.19 to 2.22 Å"}, "sites": [{"relaxed_in": "r2SCAN", "place": "the interior of GaN", "sort": "in place of N", "height_over_the_boundary_A": -12.1, "neighbours": "4 Ga at 2.15 to 2.22 Å", "replaces_atom": 33, "counts_as_the_interface": false, "energy_eV": {"r2SCAN": 0.0, "HSE06": 0.0}}, {"relaxed_in": "r2SCAN", "place": "the sixth atomic layer of GaN", "sort": "in place of N", "height_over_the_boundary_A": -6.9, "neighbours": "4 Ga at 2.15 to 2.22 Å", "replaces_atom": 49, "counts_as_the_interface": false, "energy_eV": {"r2SCAN": 0.0}}, {"relaxed_in": "r2SCAN", "place": "the fourth atomic layer of GaN", "sort": "in place of N", "height_over_the_boundary_A": -4.3, "neighbours": "4 Ga at 2.15 to 2.22 Å", "replaces_atom": 57, "counts_as_the_interface": true, "energy_eV": {"r2SCAN": 0.0, "HSE06": 0.0}, "band_offset_shift_eV": {"r2SCAN": null, "HSE06": null}}, {"relaxed_in": "r2SCAN", "place": "the second atomic layer of GaN", "sort": "in place of N", "height_over_the_boundary_A": -1.7, "neighbours": "4 Ga at 2.16 to 2.22 Å", "replaces_atom": 65, "counts_as_the_interface": true, "energy_eV": {"r2SCAN": 0.0, "HSE06": 0.0}, "band_offset_shift_eV": {"r2SCAN": null, "HSE06": null}}, {"relaxed_in": "r2SCAN", "place": "the interior of AlN", "sort": "in place of N", "height_over_the_boundary_A": 10.7, "neighbours": "4 Al at 2.16 to 2.22 Å", "replaces_atom": 105, "counts_as_the_interface": false, "energy_eV": {"r2SCAN": 1.51, "HSE06": 1.36}}], "change_in_an_electrons_potential_energy": {"about": "In r²SCAN, with the dopant on that lowest site: the median over the other atoms in slices of 4 Å, against the deep atoms of GaN.", "height_over_the_boundary_A": [-22, -18, -14, -10, -6, -2, 2, 5, 10, 14, 18, 21], "eV": [-0.01, -0.01, 0.0, 0.01, 0.03, -0.16, -0.15, -0.12, -0.09, -0.06, -0.03, -0.01]}, "why_null": ["For r²SCAN's shift, HSE06's shift and a shift in sites: the doped cell has a partly filled band or bent bands, so that the shift depends on where it's read."], "structures": {"about": "Cartesian positions in Å, both relaxed in r²SCAN. The doped one has the lowest site at the interface, and began from PET-MAD's relaxed structure. Atoms count from 1.", "cell": [[6.3656, 0.0, 0.0], [-3.1828, 5.5127, 0.0], [0.0, 0.0, 45.472]], "boundary_z": 23.05, "clean": ["N 0.000 1.838 0.713", "N -1.592 4.595 0.713", "N 3.182 1.838 0.712", "N 1.591 4.595 0.713", "Ga 1.591 0.920 1.349", "Ga -0.001 3.676 1.349", "Ga 4.774 0.920 1.349", "Ga 3.182 3.676 1.349", "N 1.591 0.919 3.311", "N -0.001 3.676 3.312", "N 4.774 0.919 3.312", "N 3.182 3.676 3.312", "Ga -0.001 1.838 3.937", "Ga -1.592 4.595 3.937", "Ga 3.182 1.838 3.937", "Ga 1.591 4.594 3.937", "N -0.001 1.838 5.900", "N -1.592 4.594 5.900", "N 3.182 1.838 5.900", "N 1.591 4.594 5.900", "Ga 1.591 0.919 6.526", "Ga -0.001 3.676 6.526", "Ga 4.774 0.919 6.526", "Ga 3.182 3.676 6.526", "N 1.591 0.919 8.490", "N -0.001 3.676 8.490", "N 4.774 0.919 8.490", "N 3.182 3.676 8.490", "Ga -0.001 1.838 9.115", "Ga -1.592 4.594 9.115", "Ga 3.182 1.838 9.115", "Ga 1.591 4.594 9.115", "N -0.001 1.838 11.079", "N -1.592 4.594 11.079", "N 3.182 1.838 11.079", "N 1.591 4.594 11.079", "Ga 1.591 0.919 11.705", "Ga -0.001 3.676 11.705", "Ga 4.773 0.919 11.705", "Ga 3.182 3.676 11.705", "N 1.590 0.919 13.668", "N -0.001 3.676 13.668", "N 4.773 0.919 13.668", "N 3.182 3.676 13.668", "Ga -0.001 1.838 14.294", "Ga -1.593 4.594 14.294", "Ga 3.182 1.838 14.294", "Ga 1.590 4.594 14.294", "N -0.001 1.838 16.258", "N -1.593 4.594 16.258", "N 3.182 1.838 16.258", "N 1.590 4.594 16.258", "Ga 1.590 0.919 16.884", "Ga -0.001 3.675 16.884", "Ga 4.773 0.919 16.884", "Ga 3.181 3.675 16.884", "N 1.590 0.919 18.848", "N -0.001 3.675 18.848", "N 4.773 0.919 18.848", "N 3.181 3.675 18.848", "Ga -0.001 1.838 19.473", "Ga -1.593 4.594 19.473", "Ga 3.181 1.837 19.473", "Ga 1.590 4.594 19.473", "N -0.001 1.837 21.437", "N -1.593 4.594 21.437", "N 3.181 1.837 21.437", "N 1.590 4.594 21.437", "Ga 1.590 0.919 22.066", "Ga -0.001 3.675 22.065", "Ga 4.773 0.918 22.066", "Ga 3.181 3.675 22.066", "N 1.590 0.918 24.035", "N -0.002 3.675 24.034", "N 4.773 0.918 24.034", "N 3.181 3.675 24.034", "Al -0.002 1.837 24.591", "Al -1.593 4.594 24.591", "Al 3.181 1.837 24.591", "Al 1.590 4.594 24.591", "N -0.001 1.837 26.488", "N -1.593 4.593 26.489", "N 3.181 1.837 26.489", "N 1.590 4.593 26.488", "Al 1.590 0.918 27.055", "Al -0.001 3.675 27.055", "Al 4.773 0.918 27.055", "Al 3.182 3.675 27.055", "N 1.590 0.918 28.951", "N -0.001 3.675 28.951", "N 4.773 0.918 28.951", "N 3.182 3.675 28.951", "Al -0.001 1.837 29.517", "Al -1.592 4.594 29.517", "Al 3.182 1.837 29.517", "Al 1.590 4.594 29.517", "N -0.001 1.837 31.413", "N -1.592 4.594 31.413", "N 3.182 1.837 31.413", "N 1.590 4.594 31.413", "Al 1.591 0.919 31.979", "Al -0.001 3.675 31.979", "Al 4.773 0.919 31.979", "Al 3.182 3.675 31.978", "N 1.591 0.919 33.874", "N -0.001 3.675 33.874", "N 4.774 0.919 33.874", "N 3.182 3.675 33.874", "Al -0.001 1.838 34.440", "Al -1.592 4.594 34.440", "Al 3.182 1.838 34.440", "Al 1.591 4.594 34.440", "N -0.001 1.838 36.336", "N -1.592 4.594 36.336", "N 3.182 1.838 36.336", "N 1.591 4.594 36.336", "Al 1.591 0.919 36.902", "Al -0.001 3.676 36.902", "Al 4.774 0.919 36.902", "Al 3.182 3.676 36.902", "N 1.591 0.920 38.798", "N -0.001 3.676 38.798", "N 4.774 0.919 38.798", "N 3.182 3.676 38.798", "Al -0.001 1.838 39.364", "Al -1.592 4.595 39.364", "Al 3.182 1.838 39.364", "Al 1.591 4.595 39.364", "N -0.001 1.838 41.260", "N -1.592 4.595 41.260", "N 3.182 1.838 41.260", "N 1.591 4.595 41.260", "Al 1.591 0.919 41.826", "Al -0.001 3.676 41.826", "Al 4.774 0.919 41.826", "Al 3.182 3.676 41.826", "N 1.591 0.920 43.722", "N -0.001 3.676 43.722", "N 4.774 0.920 43.722", "N 3.182 3.676 43.722", "Al 0.000 1.838 44.286", "Al -1.592 4.595 44.286", "Al 3.182 1.838 44.286", "Al 1.591 4.595 44.287"], "doped": ["N -0.001 1.837 0.697", "N -1.592 4.593 0.697", "N 3.182 1.837 0.697", "N 1.591 4.594 0.697", "Ga 1.591 0.918 1.326", "Ga 0.000 3.675 1.326", "Ga 4.774 0.918 1.326", "Ga 3.182 3.675 1.326", "N 1.591 0.918 3.283", "N -0.001 3.675 3.283", "N 4.774 0.918 3.283", "N 3.182 3.675 3.283", "Ga -0.001 1.837 3.901", "Ga -1.592 4.594 3.901", "Ga 3.182 1.837 3.901", "Ga 1.591 4.594 3.902", "N 0.000 1.837 5.859", "N -1.592 4.594 5.859", "N 3.182 1.837 5.859", "N 1.591 4.594 5.861", "Ga 1.591 0.918 6.478", "Ga -0.002 3.674 6.477", "Ga 4.773 0.919 6.477", "Ga 3.183 3.674 6.477", "N 1.591 0.918 8.436", "N -0.002 3.674 8.436", "N 4.773 0.920 8.435", "N 3.184 3.674 8.436", "Ga 0.000 1.837 9.057", "Ga -1.592 4.595 9.057", "Ga 3.181 1.837 9.057", "Ga 1.591 4.594 9.046", "N 0.001 1.837 11.017", "N -1.592 4.595 11.017", "N 3.181 1.837 11.017", "N 1.591 4.594 10.998", "Ga 1.591 0.918 11.645", "Ga 0.006 3.679 11.626", "Ga 4.773 0.911 11.626", "Ga 3.176 3.679 11.626", "N 1.591 0.919 13.616", "N 0.012 3.682 13.581", "N 4.773 0.903 13.581", "N 3.169 3.682 13.581", "Ga -0.024 1.851 14.193", "Ga -1.592 4.566 14.193", "Ga 3.206 1.851 14.193", "Ga 1.591 4.594 14.255", "N -0.040 1.860 16.141", "N -1.592 4.549 16.141", "N 3.221 1.860 16.141", "N 1.590 4.594 16.245", "Ga 1.590 0.919 16.556", "Ga -0.011 3.669 16.867", "Ga 4.773 0.931 16.867", "Ga 3.192 3.669 16.867", "P 1.591 0.920 18.772", "N -0.004 3.674 18.862", "N 4.773 0.923 18.862", "N 3.185 3.674 18.861", "Ga -0.130 1.913 19.604", "Ga -1.592 4.445 19.604", "Ga 3.311 1.912 19.604", "Ga 1.591 4.594 19.497", "N -0.026 1.853 21.557", "N -1.592 4.565 21.557", "N 3.208 1.852 21.557", "N 1.592 4.594 21.492", "Ga 1.591 0.919 22.113", "Ga 0.013 3.683 22.177", "Ga 4.774 0.904 22.178", "Ga 3.170 3.682 22.178", "N 1.591 0.919 24.099", "N 0.006 3.679 24.135", "N 4.774 0.912 24.135", "N 3.176 3.679 24.135", "Al 0.004 1.835 24.670", "Al -1.592 4.599 24.670", "Al 3.178 1.835 24.670", "Al 1.591 4.594 24.693", "N 0.001 1.837 26.565", "N -1.592 4.596 26.565", "N 3.181 1.837 26.565", "N 1.591 4.594 26.579", "Al 1.591 0.919 27.129", "Al -0.002 3.674 27.127", "Al 4.774 0.921 27.127", "Al 3.184 3.675 27.127", "N 1.591 0.919 29.019", "N -0.001 3.675 29.018", "N 4.774 0.920 29.018", "N 3.184 3.675 29.018", "Al 0.000 1.838 29.579", "Al -1.591 4.594 29.579", "Al 3.183 1.838 29.578", "Al 1.591 4.594 29.575", "N 0.000 1.838 31.469", "N -1.591 4.594 31.469", "N 3.183 1.838 31.469", "N 1.591 4.594 31.467", "Al 1.591 0.919 32.028", "Al 0.000 3.675 32.028", "Al 4.774 0.919 32.028", "Al 3.183 3.675 32.028", "N 1.591 0.919 33.919", "N 0.000 3.675 33.919", "N 4.774 0.919 33.919", "N 3.183 3.675 33.919", "Al 0.000 1.838 34.478", "Al -1.591 4.594 34.478", "Al 3.183 1.838 34.478", "Al 1.591 4.594 34.479", "N 0.000 1.837 36.369", "N -1.591 4.594 36.369", "N 3.183 1.837 36.369", "N 1.591 4.594 36.369", "Al 1.591 0.919 36.929", "Al 0.000 3.675 36.929", "Al 4.774 0.919 36.929", "Al 3.183 3.675 36.929", "N 1.591 0.918 38.820", "N 0.000 3.675 38.820", "N 4.774 0.918 38.820", "N 3.183 3.675 38.820", "Al 0.000 1.837 39.379", "Al -1.592 4.593 39.379", "Al 3.183 1.837 39.379", "Al 1.591 4.593 39.379", "N 0.000 1.837 41.270", "N -1.592 4.593 41.270", "N 3.182 1.837 41.270", "N 1.591 4.593 41.270", "Al 1.591 0.918 41.829", "Al 0.000 3.675 41.829", "Al 4.774 0.918 41.829", "Al 3.182 3.675 41.829", "N 1.591 0.918 43.719", "N 0.000 3.675 43.719", "N 4.774 0.918 43.719", "N 3.182 3.675 43.719", "Al -0.001 1.837 44.277", "Al -1.592 4.593 44.277", "Al 3.182 1.837 44.277", "Al 1.591 4.593 44.277"]}, "notes_on_the_results": {"warnings": ["The clean cell has a built-in field, so its band edges are followed to the boundary, and in r²SCAN its offsets change by 0.11 eV for each Å by which that is placed differently."]}, "run_times": ["r²SCAN relaxation in our DFT code, 6 runs (144 atoms): 68 to 185 s each on 16 vCPUs (AMD EPYC).", "search of the dopant's sites with the learned potential PET-MAD (144 atoms): 156 s on 16 vCPUs (Intel Xeon).", "r²SCAN single point in our DFT code, 16 runs (144 atoms): 36 to 333 s each on 16 vCPUs (AMD EPYC).", "HSE06 single point in our DFT code, 6 runs (144 atoms): 128 to 261 s each on 16 vCPUs (AMD EPYC).", "HSE06 single point in our DFT code, 4 runs (144 atoms): 123 to 148 s each on 32 vCPUs (AMD EPYC).", "r²SCAN relaxation in our DFT code, 4 runs (576 atoms): 143 to 515 s each on 32 vCPUs (AMD EPYC).", "r²SCAN single point in our DFT code, 4 runs (576 atoms): 258 to 618 s each on 32 vCPUs (AMD EPYC).", "r²SCAN band edges of a bulk crystal in our DFT code, 4 runs (4 atoms): 4 to 8 s each on 16 vCPUs (AMD EPYC).", "HSE06 band edges of a bulk crystal in our DFT code, 2 runs (4 atoms): 8 to 10 s each on 16 vCPUs (AMD EPYC)."]}